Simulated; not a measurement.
{"material": "amorphous SiO₂/largely crystalline HfO₂ with an oxide layer of 75% Lu and 25% Sr", "family": "dipole layers between amorphous silica and largely crystalline hafnia", "design": {"dopant": "Lu", "codopant": "Sr", "share": 25}, "added_cations_1e14_per_cm2": {"Lu": 5.44, "Sr": 1.81}, "method": "Learned potentials made this structure. NEP89 quenched the two films, and PET-MAD relaxed them, and then, with every mass set to 25 u, melted the middle of the stack at 5000 K, held it at 3200 K for 4.5 ps, cooled it to 1400 K in 9 ps and then to 100 K, and relaxed it. r²SCAN at 500 eV (PAW, Γ point, dipole correction) then relaxed it for up to 12 steps, towards 0.12 eV/Å. Atoms tagged 0 stayed where the potentials put them, and those tagged 2 moved as one body. The undoped stacks' and crystalline oxides' values were calculated beforehand in the DFT code, with the same PAW files. A threshold shift is the vacuum step of a blank, which is the same stack with a layer of HfO₂, less this stack's.", "check_against_measurements": "This method missed its check: for six elements, differences between mean shifts were 0.32 V off, where 0.25 was allowed and predicting no change gives 0.44. That supports a large change's direction, and not its size. The other quantities are unchecked. No measured shift was compared for Lu. Measured with Sr alone, in other stacks: the most negative of five caps of unknown dose (Kirsch et al., Applied Physics Letters, 2008), whose shifts were 0.25 to 0.6 V in size (Sivasubramani et al., VLSI Symposium 2007).", "limits": "There is no silicon channel, gate metal or fixed charge, and the layer was put at the interface by hand. The potentials have no explicit long-range electrostatics. PET-MAD's energies favour large dipoles more than r²SCAN's do, so it probably exaggerates differences between layers. The slab's free faces can set its gap. The melt's height is fixed by an assumed volume for each oxide, which the added thickness mostly repeats.", "note": "This is one small glass. Its step scatters from glass to glass by 0.6 to 1.2 V, depending on the layer, so only the mean of many is a prediction. A state's shares are as the DFT code divides it among the atoms, and another division would give other shares.", "zero_of_the_shifts": "The blank only adds HfO₂ to HfO₂, which should shift nothing, yet its vacuum step lies 0.26 ± 0.05 V from that of the stack with no layer, for an unknown cause. So the zero of these shifts is unsure by about that much, and those from the blank were mostly more negative than the measured ones.", "threshold_shift_of_all_cells_V": {"mean": -0.418, "standard_error": 0.079, "cells": 126, "mean_from_the_stack_with_no_layer": -0.154}, "r2SCAN": {"vacuum_step_hafnia_less_silica_eV": -0.62, "slab_gap_eV": 3.8, "highest_filled_state_shares": {"O": 0.95, "Si": 0.0, "Hf": 0.05, "Sr": 0.0, "Lu": 0.0}, "lowest_empty_state_shares": {"O": 0.65, "Si": 0.14, "Hf": 0.04, "Sr": 0.01, "Lu": 0.15}, "threshold_shift_V": -0.924, "largest_force_left_eV_per_angstrom": 0.116, "dopants": {"Lu": {"effective_coordination_number": 4.85, "oxygen_bond_angstrom": 2.165, "share_of_its_oxygens_on_Si": 0.5, "share_of_its_oxygens_on_Hf": 0.54}, "Sr": {"effective_coordination_number": 6.04, "oxygen_bond_angstrom": 2.584, "share_of_its_oxygens_on_Si": 0.54, "share_of_its_oxygens_on_Hf": 0.69}}, "Si_O_Si_bridges": 40, "oxygens_on_one_Si": 16, "O_O_bonds": 0}, "structure_from_the_learned_potentials": {"cell_angstrom": [10.5, 10.5, 29.0], "elements": "O Si Si Si O O O Si O O O O O O O Si O O Si Si O O Si O O Si O O Si O Si O Si O Si O O O Si O O O O O Si Si O O O Si O O O O Si O O Si O O O O O Si O Si O Si Si Si O O O O O Hf O Hf O O Hf Hf Hf Hf Hf O O O Hf O O O O Hf O Hf O O O O O O O O O O O O O Hf O Hf Hf O Hf Hf O O O O Hf Hf O O O Hf O O Hf O Hf Hf Hf O O O Hf O O O O Hf O O O O Sr O O Lu Lu O Sr Lu O O Lu O Lu Lu O O O", "tags": "1110101001101010110001001000111010000111111011110110101010000101001110101111211111112121212222212212122212221221222111112111222111222211221221211111111111111111111", "positions_angstrom": [[0.486, 0.735, 12.092], [7.311, 9.353, 10.294], [9.944, 7.806, 12.324], [6.634, 8.382, 7.35], [1.682, 1.783, 15.91], [3.826, 2.789, 8.665], [8.577, 10.381, 10.525], [9.465, 2.589, 8.118], [0.504, 2.255, 7.654], [8.782, 6.682, 12.648], [1.909, 6.646, 9.427], [0.215, 10.23, 7.611], [7.791, 7.835, 10.652], [9.564, 5.928, 5.93], [6.179, 9.723, 11.418], [0.152, 10.073, 5.976], [2.489, 9.708, 11.355], [8.397, 3.778, 12.528], [8.408, 1.641, 5.681], [4.251, 2.934, 7.125], [5.741, 6.997, 7.352], [4.294, 9.214, 13.397], [5.97, 5.375, 7.273], [7.142, 5.053, 6.209], [6.78, 5.529, 11.15], [5.689, 0.572, 5.943], [8.088, 7.968, 6.806], [10.138, 7.206, 8.241], [1.876, 0.632, 11.166], [3.03, 6.394, 11.883], [5.608, 4.996, 10.113], [8.391, 1.663, 7.316], [3.574, 3.04, 10.247], [6.766, 9.087, 8.792], [2.854, 0.858, 5.988], [1.548, 0.157, 5.316], [4.211, 0.313, 5.273], [1.128, 0.852, 9.778], [0.304, 6.761, 9.634], [10.433, 3.865, 18.14], [5.052, 3.613, 10.742], [0.626, 7.625, 13.436], [4.437, 6.023, 9.772], [4.683, 4.481, 6.826], [6.138, 5.847, 16.996], [0.888, 8.17, 15.014], [6.322, 7.57, 12.891], [9.214, 2.454, 9.684], [3.076, 2.492, 6.064], [7.868, 2.569, 13.375], [10.162, 5.445, 10.232], [6.43, 4.784, 8.708], [0.126, 7.859, 10.873], [9.149, 4.119, 7.721], [7.352, 6.89, 11.871], [2.651, 0.53, 7.599], [10.025, 4.352, 15.664], [9.586, 7.378, 6.707], [9.504, 0.503, 5.282], [8.792, 3.213, 5.282], [6.974, 1.133, 5.092], [2.537, 4.27, 10.384], [6.045, 9.573, 6.437], [5.796, 9.182, 12.934], [5.433, 1.809, 6.979], [8.686, 4.574, 6.227], [8.737, 1.223, 12.921], [9.43, 0.199, 11.902], [2.918, 5.852, 10.406], [1.196, 0.878, 8.233], [6.597, 9.819, 14.16], [10.424, 8.464, 5.81], [10.378, 6.41, 18.658], [4.93, 2.441, 20.238], [8.37, 7.856, 20.28], [8.62, 10.326, 17.577], [10.161, 1.277, 22.093], [3.169, 6.56, 19.617], [2.436, 5.924, 17.884], [10.344, 9.584, 18.344], [0.593, 5.442, 16.775], [10.236, 8.139, 19.59], [6.675, 8.596, 19.441], [6.612, 1.547, 19.315], [6.661, 5.056, 23.481], [1.69, 7.978, 20.236], [4.912, 9.008, 23.846], [4.507, 5.08, 19.894], [4.912, 7.64, 22.375], [2.49, 0.258, 18.54], [3.156, 3.805, 21.895], [6.661, 6.524, 22.087], [10.164, 3.805, 21.898], [10.16, 5.054, 23.484], [3.159, 1.276, 22.09], [10.364, 4.632, 19.948], [4.908, 3.758, 23.846], [1.413, 9.004, 23.847], [8.236, 2.431, 15.0], [10.16, 6.524, 22.091], [1.803, 5.182, 20.222], [1.413, 3.758, 23.858], [1.41, 0.947, 23.908], [8.411, 0.951, 23.907], [9.718, 1.546, 17.13], [8.407, 6.202, 23.905], [6.668, 3.803, 21.898], [4.912, 0.949, 23.9], [6.37, 6.3, 18.566], [4.911, 2.39, 22.374], [6.668, 9.053, 21.892], [3.542, 6.585, 16.38], [1.41, 7.639, 22.372], [1.41, 6.201, 23.905], [8.411, 7.641, 22.373], [3.457, 9.525, 19.634], [0.833, 9.759, 15.013], [4.799, 4.899, 16.69], [8.088, 2.495, 20.274], [1.363, 2.6, 20.223], [10.161, 10.301, 23.478], [3.205, 3.509, 19.827], [7.01, 1.183, 17.287], [7.507, 5.39, 16.307], [3.162, 6.525, 22.091], [6.663, 10.304, 23.477], [10.163, 9.054, 21.891], [5.272, 10.252, 19.39], [6.683, 4.654, 19.899], [3.505, 8.163, 18.084], [1.41, 2.392, 22.382], [8.413, 2.394, 22.38], [3.16, 10.301, 23.477], [8.416, 3.759, 23.856], [5.508, 7.166, 16.171], [4.705, 1.484, 15.682], [3.16, 5.053, 23.482], [6.664, 1.275, 22.087], [7.782, 10.382, 19.483], [4.912, 6.201, 23.908], [8.414, 9.008, 23.848], [6.564, 1.023, 15.233], [3.16, 9.053, 21.89], [4.792, 7.806, 20.284], [8.605, 10.231, 15.585], [9.325, 9.253, 12.677], [3.12, 10.217, 16.136], [3.019, 1.826, 11.169], [6.331, 2.154, 13.513], [3.381, 3.195, 15.99], [8.509, 3.512, 16.884], [6.742, 3.498, 18.336], [7.84, 7.796, 15.334], [1.085, 1.808, 18.121], [7.484, 8.622, 17.618], [10.482, 7.286, 15.974], [10.234, 1.129, 15.088], [2.859, 3.07, 17.958], [2.68, 8.199, 12.694], [8.656, 4.19, 10.544], [8.501, 5.214, 20.176], [2.315, 5.134, 15.566], [2.514, 7.878, 15.102]]}, "structure_after_r2SCAN": {"cell_angstrom": [10.5, 10.5, 29.0], "elements": "O Si Si Si O O O Si O O O O O O O Si O O Si Si O O Si O O Si O O Si O Si O Si O Si O O O Si O O O O O Si Si O O O Si O O O O Si O O Si O O O O O Si O Si O Si Si Si O O O O O Hf O Hf O O Hf Hf Hf Hf Hf O O O Hf O O O O Hf O Hf O O O O O O O O O O O O O Hf O Hf Hf O Hf Hf O O O O Hf Hf O O O Hf O O Hf O Hf Hf Hf O O O Hf O O O O Hf O O O O Sr O O Lu Lu O Sr Lu O O Lu O Lu Lu O O O", "tags": "1110101001101010110001001000111010000111111011110110101010000101001110101111211111112121212222212212122212221221222111112111222111222211221221211111111111111111111", "positions_angstrom": [[0.587, 0.469, 12.09], [7.342, 9.254, 10.309], [10.007, 7.649, 12.354], [6.634, 8.382, 7.35], [1.897, 1.475, 16.083], [3.826, 2.789, 8.665], [8.646, 10.232, 10.563], [9.465, 2.589, 8.118], [0.504, 2.255, 7.654], [8.838, 6.512, 12.585], [1.932, 6.533, 9.405], [0.215, 10.23, 7.611], [7.779, 7.703, 10.598], [9.564, 5.928, 5.93], [6.258, 9.607, 11.485], [0.152, 10.073, 5.976], [2.626, 9.595, 11.216], [8.4, 3.635, 12.783], [8.408, 1.641, 5.681], [4.251, 2.934, 7.125], [5.741, 6.997, 7.352], [4.355, 9.083, 13.411], [5.97, 5.375, 7.273], [7.142, 5.053, 6.209], [6.868, 5.358, 11.164], [5.689, 0.572, 5.943], [8.088, 7.968, 6.806], [10.138, 7.206, 8.241], [1.95, 0.505, 11.117], [2.951, 6.368, 11.912], [5.654, 4.9, 10.13], [8.391, 1.663, 7.316], [3.607, 2.967, 10.265], [6.766, 9.087, 8.792], [2.854, 0.858, 5.988], [1.548, 0.157, 5.316], [4.211, 0.313, 5.273], [1.155, 0.855, 9.78], [0.327, 6.697, 9.615], [10.567, 3.582, 18.315], [5.104, 3.505, 10.738], [0.661, 7.434, 13.485], [4.477, 5.953, 9.891], [4.683, 4.481, 6.826], [6.306, 5.576, 17.142], [0.985, 7.873, 15.098], [6.349, 7.393, 12.858], [9.214, 2.429, 9.686], [3.076, 2.492, 6.064], [7.955, 2.342, 13.563], [10.174, 5.38, 10.202], [6.43, 4.784, 8.708], [0.179, 7.764, 10.895], [9.149, 4.119, 7.721], [7.4, 6.76, 11.837], [2.651, 0.53, 7.599], [10.272, 3.883, 15.825], [9.586, 7.378, 6.707], [9.504, 0.503, 5.282], [8.792, 3.213, 5.282], [6.974, 1.133, 5.092], [2.58, 4.196, 10.464], [6.045, 9.573, 6.437], [5.87, 9.013, 12.986], [5.433, 1.809, 6.979], [8.686, 4.574, 6.227], [8.854, 1.089, 12.943], [9.498, 0.015, 11.952], [2.928, 5.788, 10.446], [1.196, 0.878, 8.233], [6.694, 9.538, 14.251], [10.424, 8.464, 5.81], [10.538, 6.124, 18.801], [5.119, 2.219, 20.407], [8.536, 7.619, 20.422], [8.777, 10.054, 17.74], [10.343, 1.042, 22.257], [3.33, 6.338, 19.718], [2.553, 5.77, 17.96], [10.482, 9.186, 18.39], [0.751, 5.109, 16.888], [10.409, 7.84, 19.731], [6.837, 8.361, 19.598], [6.821, 1.318, 19.518], [6.843, 4.822, 23.646], [1.87, 7.731, 20.385], [5.095, 8.774, 24.01], [4.662, 4.861, 20.031], [5.095, 7.406, 22.54], [2.647, 0.012, 18.75], [3.339, 3.571, 22.06], [6.843, 6.289, 22.251], [10.347, 3.571, 22.063], [10.343, 4.82, 23.648], [3.341, 1.042, 22.254], [10.53, 4.374, 20.111], [5.09, 3.524, 24.01], [1.596, 8.77, 24.012], [8.382, 2.152, 15.154], [10.342, 6.29, 22.255], [1.991, 4.934, 20.315], [1.595, 3.523, 24.022], [1.592, 0.713, 24.072], [8.593, 0.716, 24.071], [9.929, 1.237, 17.311], [8.59, 5.968, 24.069], [6.85, 3.569, 22.062], [5.094, 0.714, 24.064], [6.535, 6.074, 18.702], [5.094, 2.155, 22.539], [6.851, 8.818, 22.056], [3.691, 6.283, 16.442], [1.593, 7.405, 22.537], [1.592, 5.967, 24.069], [8.594, 7.407, 22.538], [3.654, 9.29, 19.825], [0.91, 9.469, 15.139], [4.968, 4.618, 16.851], [8.329, 2.22, 20.443], [1.547, 2.36, 20.391], [10.343, 10.067, 23.643], [3.391, 3.274, 20.002], [7.256, 1.034, 17.472], [7.692, 5.099, 16.486], [3.345, 6.291, 22.255], [6.846, 10.07, 23.642], [10.345, 8.819, 22.056], [5.465, 10.037, 19.584], [6.837, 4.479, 20.084], [3.714, 7.959, 18.23], [1.592, 2.158, 22.546], [8.595, 2.159, 22.544], [3.342, 10.066, 23.641], [8.598, 3.525, 24.021], [5.674, 6.861, 16.261], [4.886, 1.102, 15.948], [3.342, 4.819, 23.646], [6.847, 1.041, 22.252], [7.983, 10.131, 19.632], [5.095, 5.967, 24.072], [8.597, 8.773, 24.013], [6.744, 0.707, 15.413], [3.342, 8.818, 22.055], [4.962, 7.573, 20.439], [8.676, 10.026, 15.723], [9.349, 9.075, 12.726], [3.239, 9.88, 16.366], [3.067, 1.729, 11.164], [6.436, 1.862, 13.719], [3.592, 2.869, 16.151], [8.645, 3.178, 17.094], [6.924, 3.291, 18.56], [7.94, 7.567, 15.466], [1.281, 1.576, 18.311], [7.544, 8.426, 17.732], [10.596, 6.92, 16.016], [10.418, 0.937, 15.287], [3.016, 2.873, 18.115], [2.675, 8.188, 12.714], [8.791, 4.056, 10.813], [8.674, 4.974, 20.371], [2.498, 4.796, 15.7], [2.608, 7.579, 15.177]]}, "run_times": ["melt and quench of 2 cells with the learned potential PET-MAD, 64 runs (163 atoms): 2,035 to 5,457 s each on 4 vCPUs (AMD EPYC, Intel Xeon).", "r²SCAN relaxation, 127 runs (163 atoms): 138 to 1,285 s each on 16 vCPUs (AMD EPYC, Intel Xeon).", "HSE06 single point, 4 runs (163 atoms): 678 to 1,212 s each on 16 vCPUs (Intel Xeon)."]}